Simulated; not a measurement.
{"formula": "Ba2SrIn2Sb4", "space_group": "C2/m", "property": "band gap", "method": {"name": "HSE06, without phonons or spin–orbit coupling, but for the values that name the coupling", "program": "dft", "known_error": "In our tests HSE06 closed several narrow gaps, of up to 0.3 eV, and an optical one of 0.75 eV. A zero can also be false where the real crystal has a lower symmetry."}, "structure": {"cell": {"a": 17.344, "b": 4.67, "c": 8.231, "beta": 108.44}, "sites": [["Ba", "4i", 0.1276, 0, 0.5574], ["Sr", "2a", 0, 0, 0], ["In", "4i", 0.3338, 0, 0.0125], ["Sb", "4i", 0.2131, 0, 0.2086], ["Sb", "4i", 0.4825, 0, 0.2788]], "relaxed_in": "r²SCAN+rVV10", "starting_structure": "a calculated one from the Alexandria database"}, "values": {"band_gap_eV": 0.0, "band_gap_with_spin_orbit_eV": 0.0}, "ground_state": {"method": "r²SCAN+rVV10", "program": "dft", "energy_above_hull_meV_per_atom": 10, "band_gap_eV": 0.0, "band_gap_with_spin_orbit_eV": 0.0, "magnetic_order": "none"}, "notes_on_the_results": {"notes": ["The valence and conduction bands overlap, by at least 0.23 eV.", "When HSE06 is made self-consistent with spin–orbit coupling, any gap is still under 0.05 eV."]}, "run_times": {"this_property": ["HSE06 single point with band energies (9 atoms, 72 k-points, bands at 7 k-points): 29 s on 16 vCPUs (AMD EPYC).", "HSE06+SOC single point with band energies (9 atoms, 72 k-points, bands at 2 k-points): 3.0 min on 32 vCPUs (AMD EPYC).", "Together these used 1.7 vCPU-hours."]}}